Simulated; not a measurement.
{"formula": "CaGa3(BO3)4", "space_group": "R32", "property": "electric field gradients and quadrupole couplings", "method": {"name": "r²SCAN", "program": "dft", "known_error": "In our tests on 74 crystals, none a known magnet or with a U, 83 quadrupole couplings lay typically 10% from the measured ones, but small ones can be far off, and in four salts with nearly degenerate d orbitals Fe's Mössbauer splittings were mostly 1.6 to 3 times too large."}, "notes": ["The gradients are for atoms at rest. Vzz is the tensor's principal value of largest size. A coupling is the size of eQVzz/h, for the isotope's tabulated quadrupole moment Q (Stone, IAEA, INDC(NDS)-0833, 2021). A site's number counts its element's sites in the structure's order.", "The gradients are those of the magnetic state, whose order, uneven filling of the orbitals or slight distortion can give a site a gradient or an asymmetry that the structure's symmetry forbids. Where it makes a site's atoms differ, the largest is given. An NQR line leaves out the hyperfine field of that order, which would split it.", "The remaining notes are on the crystal's structure and ground state.", "Without a U, r²SCAN can turn an insulating oxide or halide with moments into a metal.", "r²SCAN can give a metal moments that are too large, or that the real one lacks, and can choose the wrong order."], "caution": "The crystal's structure or ground state is in some doubt; see the notes after the results.", "structure": {"cell": {"a": 9.446, "c": 7.543}, "sites": [["Ca", "3a", 0, 0, 0], ["Ga", "9d", 0.5528, 0, 0], ["B", "3b", 0, 0, 0.5], ["B", "9e", 0.4439, 0, 0.5], ["O", "9e", 0.5904, 0, 0.5], ["O", "9e", 0.8548, 0, 0.5], ["O", "18f", 0.0292, 0.2162, 0.1884]], "relaxed_in": "r²SCAN", "starting_structure": "a calculated one from the Alexandria database"}, "values": {"sites": {"Ca": {"Vzz_1e21_V_per_m2": -1.55, "asymmetry": 0.0, "isotope": "43Ca", "quadrupole_coupling_size_MHz": 1.53, "highest_NQR_line_MHz": 0.327}, "Ga": {"Vzz_1e21_V_per_m2": 2.73, "asymmetry": 0.51, "Vzz_axis": "at 80° to its shortest bond (to O)", "isotope": "69Ga", "quadrupole_coupling_size_MHz": 11.3, "highest_NQR_line_MHz": 5.88}, "B1": {"Vzz_1e21_V_per_m2": 2.89, "asymmetry": 0.0, "isotope": "11B", "quadrupole_coupling_size_MHz": 2.83, "highest_NQR_line_MHz": 1.42}, "B2": {"Vzz_1e21_V_per_m2": 2.74, "asymmetry": 0.12, "isotope": "11B", "quadrupole_coupling_size_MHz": 2.69, "highest_NQR_line_MHz": 1.35}, "O1": {"Vzz_1e21_V_per_m2": -6.64, "asymmetry": 0.55, "isotope": "17O", "quadrupole_coupling_size_MHz": 4.11, "highest_NQR_line_MHz": 1.17}, "O2": {"Vzz_1e21_V_per_m2": -6.51, "asymmetry": 0.52, "isotope": "17O", "quadrupole_coupling_size_MHz": 4.03, "highest_NQR_line_MHz": 1.15}, "O3": {"Vzz_1e21_V_per_m2": 6.34, "asymmetry": 0.55, "isotope": "17O", "quadrupole_coupling_size_MHz": 3.92, "highest_NQR_line_MHz": 1.12}}}, "ground_state": {"method": "r²SCAN", "program": "dft", "energy_above_hull_meV_per_atom": 62, "magnetic_order": "ferromagnetic", "kind_of_order_is_decided_in_this_method": false}, "notes_on_the_results": {"notes": ["By Löwdin's projections, Ga's p orbital along the axis of Vzz holds 0.40 electrons, and the two across it 0.41 each on average. These counts move charge from anions to cations, so they compare only between sites with like neighbours, and to about 0.03 electron. In our tests an imbalance of under 0.2 electron followed the gradient poorly.", "At Ca, B1, B2, O1, O2 and O3, a coarser mesh of k-points may change the gradient by up to a quarter, or by 0.04 × 10²¹ V/m² where it is small.", "The remaining notes are on the crystal's structure and ground state.", "The magnetic order is undecided, since a rougher run with opposed spins, which are slight within the atomic spheres, ended near or below parallel spins and wasn't followed up.", "The ground state's Fermi level lies about 0.2 eV below a gap of about 5.4 eV, with 1 hole between them for every 20 atoms. A functional without exact exchange, or a high symmetry, can spread out a carrier that the real crystal traps."]}, "run_times": {"this_property": ["r²SCAN single point with electric field gradients, 2 runs (20 atoms, spin-polarised): 42 s (8×8×8 k-mesh) and 96 s (11×11×11 k-mesh) on 16 vCPUs (AMD EPYC).", "r²SCAN single point (20 atoms, 8×8×8 k-mesh, spin-polarised): 54 s on 16 vCPUs (AMD EPYC).", "Together these used 51 vCPU-minutes."]}}